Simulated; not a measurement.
{"formula": "C18H16BNO4", "space_group": "Cc", "property": "Bader charges", "method": {"name": "r²SCAN+rVV10, with Bader's analysis of the density", "program": "our DFT code", "known_error": "In our tests on over 100 crystals, our DFT code's and VASP's mean charges of an element differed by 0.01 e in the median, and by about 0.3 e at most, in perchlorates, where our DFT code's match a calculation with all the electrons."}, "notes": ["Sites are numbered by element in the order of the structure's list, and are given only where an element's atoms differ by 0.05 e or more.", "A Bader charge is not an oxidation state: in a salt it's usually smaller, and in an alloy it also counts how the atoms share the space.", "Our own script averages the atoms' charges, and gives any maximum of the density on a bond between two like atoms of a non-metal or metalloid to those atoms.", "The remaining notes are on the crystal's structure and ground state.", "In a crystal of molecules, the gap in r²SCAN+rVV10 was typically 35 to 45% narrower than by G₀W₀ in our tests."], "values": {"mean_charges_e": {"C": 0.15, "H": 0.1, "B": 2.41, "O": -1.37, "N": -1.37}, "charges_of_unlike_sites_e": {"C1": -0.05, "C2": -0.02, "C3": 0.52, "C4": 0.03, "C5": -0.04, "C6": 0.48, "C7": -0.03, "C8": -0.02, "C9": 0.5, "C10": 0.5, "C11": 0.04, "C12": 0.5, "C13": -0.04, "C14": -0.04, "C15": 0.0, "C16": -0.06, "C17": -0.03, "C18": 0.52, "H1": 0.1, "H2": 0.04, "H3": 0.12, "H4": 0.06, "H5": 0.14, "H6": 0.53, "H7": 0.07, "H8": 0.12, "H9": 0.06, "H10": 0.05, "H11": 0.05, "H12": 0.07, "H13": 0.04, "H14": 0.08, "H15": 0.06, "H16": 0.07}, "mean_basin_volumes_Å3": {"C": 10.7, "H": 6.3, "B": 1.2, "O": 14.8, "N": 12.6}}, "structure": {"cell": {"a": 7.165, "b": 17.036, "c": 12.165, "beta": 90.68}, "sites": [["C", "4a", 0, 0.009, 0], ["C", "4a", 0.0455, 0.0385, 0.4099], ["C", "4a", 0.1343, 0.2695, 0.8108], ["C", "4a", 0.1556, 0.3749, 0.35], ["C", "4a", 0.137, 0.0377, 0.0711], ["C", "4a", 0.1641, 0.2944, 0.3537], ["C", "4a", 0.1638, 0.1897, 0.8005], ["C", "4a", 0.1989, 0.4127, 0.2519], ["C", "4a", 0.1925, 0.3226, 0.7301], ["C", "4a", 0.2319, 0.0556, 0.3954], ["C", "4a", 0.2462, 0.3689, 0.1604], ["C", "4a", 0.2518, 0.2877, 0.1669], ["C", "4a", 0.2521, 0.1636, 0.7051], ["C", "4a", 0.2836, 0.2973, 0.6372], ["C", "4a", 0.2977, 0.2355, 0.0737], ["C", "4a", 0.3111, 0.2162, 0.6253], ["C", "4a", 0.3264, 0.0207, 0.055], ["C", "4a", 0.3705, 0.0264, 0.4667], ["H", "4a", 0.1156, 0.4078, 0.4219], ["H", "4a", 0.098, 0.0726, 0.1416], ["H", "4a", 0.1389, 0.2599, 0.4267], ["H", "4a", 0.1159, 0.1485, 0.8621], ["H", "4a", 0.1949, 0.4762, 0.2473], ["H", "4a", 0.2258, 0.1937, 0.2725], ["H", "4a", 0.1716, 0.2059, 0.0439], ["H", "4a", 0.2787, 0.3967, 0.0831], ["H", "4a", 0.2736, 0.1013, 0.6931], ["H", "4a", 0.3533, 0.2697, 0.0062], ["H", "4a", 0.3283, 0.3386, 0.5748], ["H", "4a", 0.3811, 0.1947, 0.5528], ["H", "4a", 0.3543, 0.478, 0.5147], ["H", "4a", 0.433, 0.0418, 0.1118], ["H", "4a", 0.3978, 0.1904, 0.0986], ["H", "4a", 0.4382, 0.4387, 0.8549], ["B", "4a", 0.5133, 0.1109, 0.3508], ["O", "4a", 0.042, 0.4481, 0.9365], ["O", "4a", 0.0426, 0.3077, 0.8911], ["O", "4a", 0.1373, 0.3966, 0.7558], ["O", "4a", 0.3106, 0.1014, 0.317], ["N", "4a", 0.2105, 0.2538, 0.2636]], "relaxed_in": "r²SCAN+rVV10", "starting_structure": "a measured one from the Crystallography Open Database"}, "ground_state": {"method": "r²SCAN+rVV10", "program": "our DFT code", "energy_above_hull_meV_per_atom": 188, "magnetic_order": "none"}, "notes_on_the_results": {"notes": ["The remaining notes are on the crystal's structure and ground state.", "Its volume ends 6% smaller than in the measured structure from which it began. The calculation leaves out thermal and zero-point expansion."]}, "run_times": {"this_property": ["Our DFT code, r²SCAN+rVV10 single point with Bader charges (80 atoms, 75 k-points): 66 s on 16 vCPUs (AMD EPYC)."]}}